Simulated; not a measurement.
{"formula": "BaCa4Au5", "space_group": "P4/mmm", "property": "orbital make-up of the electronic states", "method": {"name": "r²SCAN, with Löwdin's projections of the states", "program": "our DFT code", "known_error": "In our tests on 61 crystals, our DFT code and VASP agreed within 0.05 eV on a centre and 1 point on a share nine times in ten, but another choice of orbitals often changes a share by 10 to 60% of itself, and typically moves a centre by 0.1 eV, or by 0.3 for an early metal's d and 0.7 for a metal's p."}, "notes": ["Our DFT code projects the states on free atoms' orbitals, made orthogonal by Löwdin's method, and our own script averages over energy, so counts and shares are approximate.", "A shell's centre is the mean energy of the middle 80% of its filled states, over all its element's atoms, and its marks are the means around their 10% and 90% points. Its count includes its share of the bonds, so a formally empty shell has one too.", "Energies are from the Fermi level, and states are counted down to −12 eV, or −17 for Ba 5p. A shell may have gaps between its marks, so its centre is a mean and needn't be a level. Weight in a distant band can pull a mark far out, and the centre too.", "Densities of states are of both spins, and are converged to about 5%, except beside narrow peaks and in dips. Those at the Fermi level are averaged over about 0.1 eV, so beside a steep edge they take in its tail.", "The empty d shells of Ba and Ca are projected on for the shares, and not for the counts.", "The d shells of Ba and Ca are wide enough to take in part of the neighbours' states, so their weight at the Fermi level can be too high.", "These states are calculated without spin–orbit coupling, which would split Au 5d and Ba 5p."], "caution": "Some of these results are doubtful; see the notes after them.", "structure": {"cell": {"a": 3.696, "c": 18.242}, "sites": [["Ba", "1a", 0, 0, 0], ["Ca", "2g", 0, 0, 0.2119], ["Ca", "2g", 0, 0, 0.4042], ["Au", "1d", 0.5, 0.5, 0.5], ["Au", "2h", 0.5, 0.5, 0.1219], ["Au", "2h", 0.5, 0.5, 0.3072]], "relaxed_in": "r²SCAN", "starting_structure": "a calculated one from the Alexandria database"}, "values": {"filled_shells": {"Ba 5p": {"electrons_per_atom": 6.0, "centre_eV": -14.24, "lower_mark_eV": -14.8, "upper_mark_eV": -13.7}, "Au 5d": {"electrons_per_atom": 9.8, "centre_eV": -4.7, "lower_mark_eV": -5.2, "upper_mark_eV": -4.1}}, "states_at_the_fermi_level_per_eV_per_atom": 0.63, "mean_states_per_eV_per_atom_in_ranges_from_the_fermi_level": {"−1.5 to 0 eV": 0.31, "−0.3 to 0 eV": 0.61, "0 to 0.3 eV": 0.65, "0 to 1.5 eV": 0.6}, "shares_at_the_fermi_level_percent": {"Ca 3d": 38, "Ba 5d": 16, "Au 5d": 4, "the rest": 43}, "states_at_the_fermi_level_per_eV_per_atom_of_its_element": {"Ba 5d": 1.0, "Ca 3d": 0.59, "Au 5d": 0.048}}, "ground_state": {"method": "r²SCAN", "program": "our DFT code", "energy_above_hull_meV_per_atom": 48, "magnetic_order": "none"}, "notes_on_the_results": {"notes": ["Within 1.5 eV of the Fermi level the density of states, per eV and atom and averaged over about 0.1 eV, is highest (0.69) at +0.35 eV. Within 1.5 eV of the Fermi level it is lowest (0.10) at the lower end of that range.", "The rest of the states lies in shells that aren't named, such as most elements' outer s, or in no orbital, as between the atoms. At the Fermi level it is so large that the named shells are a poor description. Most metals' empty p shells aren't projected on, so their neighbours' counts and shares take in part of that weight."]}, "run_times": {"this_property": ["Our DFT code, r²SCAN single point with density of states, 2 runs (10 atoms, 300 k-points, 1,296-point k-mesh for the density of states): 23 s each on 16 vCPUs (AMD EPYC).", "Of these, the runs added for the analysis of the shells (methods run: r²SCAN) used 6.1 vCPU-minutes.", "Of these, the runs added for the analysis of the Fermi level (methods run: r²SCAN) used 6.1 vCPU-minutes.", "A calculation may also rest on runs that weren't added for it."]}}